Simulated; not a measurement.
{"formula": "Sr2V2O7", "space_group": "P-1", "property": "surface energy and band edges", "of": {"face": "(1 0 0)", "termination": "O, with O at 0.72 Å and O at 0.92 Å beneath it as cut"}, "method": {"name": "r²SCAN on a slab, with HSE06 for the band edges that are marked so", "program": "dft", "known_error": "In our tests on ten faces, ionisation energies were on average 0.4 eV off in HSE06 and 0.8 in r²SCAN, and up to 1.1 and 1.7 too low (MgO), and seven faces' affinities 0.3 and 0.4 eV off on average, and up to 0.9 and 1.2; the surface energy is untested."}, "notes": ["The band edges are the crystal's own, and leave out the face's states in the gap.", "The cut breaks 11.6 Sr–O (2.55 to 2.91 Å) and 3.9 V–O (1.89 Å) bonds per nm², for the two new faces together.", "The slab is bare and stoichiometric. A learned potential (PET-OMat) chose its cut and starting positions, from which r²SCAN relaxed it, with its middle held. A reconstruction may have been missed.", "The remaining notes are on the crystal's structure and ground state.", "A crystal with this formula and space group has been made, but this one began from another, predicted structure, and needn't have the same arrangement of atoms.", "In our tests on thirteen oxides of pentavalent V, the gap in r²SCAN was from 13% narrower than the measured one to 30% wider, and more often wider."], "caution": "The crystal's structure or ground state is in some doubt; see the notes after the results.", "structure": {"cell": {"a": 6.844, "b": 7.13, "c": 7.233, "alpha": 88.55, "beta": 63.9, "gamma": 84.57}, "sites": [["Sr", "2i", 0.2142, 0.4235, 0.2256], ["Sr", "2i", 0.2486, 0.8496, 0.8225], ["V", "2i", 0.2193, 0.9405, 0.3467], ["V", "2i", 0.3191, 0.3382, 0.7292], ["O", "2i", 0.0319, 0.9031, 0.6233], ["O", "2i", 0.1496, 0.212, 0.9305], ["O", "2i", 0.1827, 0.4378, 0.599], ["O", "2i", 0.2351, 0.7798, 0.1798], ["O", "2i", 0.3848, 0.1087, 0.2311], ["O", "2i", 0.3891, 0.5122, 0.8412], ["O", "2i", 0.448, 0.8088, 0.4254]], "relaxed_in": "r²SCAN", "starting_structure": "a guess, made by putting other elements into another crystal's structure, and relaxing or resizing it with learned potentials", "slab": {"atoms": 66, "thickness_A": 18.4, "surface_cell": {"a": 7.13, "b": 7.23, "gamma": 88.5}}}, "values": {"surface_energy_J_per_m2": 0.43, "ionisation_energy_eV": 6.76, "electron_affinity_eV": 3.55, "ionisation_energy_hse06_eV": 7.51, "electron_affinity_hse06_eV": 2.99, "gap_at_face_eV": 3.06, "filled_surface_states_above_valence_top_eV": 0.15, "tensile_surface_stress_averaged_over_directions_N_per_m": 0.9, "outer_atoms_move_out_from_slab_middle_A": {"O": -0.12}}, "ground_state": {"method": "r²SCAN", "program": "dft", "energy_above_hull_meV_per_atom": 14, "magnetic_order": "none"}, "notes_on_the_results": {"notes": ["The remaining notes are on the crystal's structure and ground state.", "The crystal lies 14 meV per atom above another structure of this formula, in space group P4_1."]}, "run_times": {"this_property": ["The learned potential PET-OMat, first guess at the structure, which DFT may not use (22 atoms): 15 s on 4 vCPUs (AMD EPYC).", "The learned potential PET-OMat, screening and relaxations of candidate slabs, 3 runs (at most 128 atoms): from 2.2 min (1 face) to 11 min (15 faces) on 16 vCPUs, summing to 16 min.", "r²SCAN relaxation in a fixed cell, 6 runs (cell with vacuum): from 17 s (44 atoms, 9 k-points, 6 steps) to 3.8 min (132 atoms, 6 k-points, 12 steps) on 16 vCPUs, summing to 6.8 min.", "r²SCAN single point, 7 runs: from 15 s (44 atoms, 9 k-points, cell with vacuum) to 90 s (132 atoms, 6 k-points, cell with vacuum) on 16 vCPUs, summing to 3.7 min.", "r²SCAN single point, 4 runs: from 10 s (22 atoms, 36 k-points) to 30 s (44 atoms, 4 k-points, cell with vacuum) on 4 vCPUs (AMD EPYC), summing to 69 s.", "r²SCAN single point with band energies, 3 runs (cell with vacuum): from 38 s (66 atoms, 9 k-points, bands at 20 k-points) to 2.2 min (132 atoms, 6 k-points, bands at 17 k-points) on 16 vCPUs (AMD EPYC), summing to 3.5 min.", "r²SCAN single point with band energies (22 atoms, 3×3×3 k-mesh, bands at 1 k-point): 14 s on 4 vCPUs (AMD EPYC).", "HSE06 single point with band energies (22 atoms, 3×3×3 k-mesh, bands at 3 k-points): 30 s on 16 vCPUs (AMD EPYC).", "HSE06 single point, 2 runs (44 atoms, 4 k-points, cell with vacuum): 37 to 40 s each on 16 vCPUs (AMD EPYC).", "Together these used 8.7 vCPU-hours.", "These runs were for 3 cuts of its faces together."]}}